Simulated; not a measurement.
{"formula": "SnVSbO6", "space_group": "P-31c", "property": "orbital make-up of the electronic states", "method": {"name": "r²SCAN+U (U = 1 eV on V), with Löwdin's projections of the states", "program": "our DFT code", "known_error": "In our tests on eleven compounds of Cr to Ni, VASP's U, which acts on other orbitals than our DFT code's, gave the d states 1 to 9 points more of the valence edge, in one made the lowest empty state another band's, and moved the d states' centre up by up to 0.4 eV and the anion's p down by up to 0.6 in the five where those were compared, while another choice of orbitals often changes a share by 10 to 60% of itself."}, "notes": ["Our DFT code projects the states on free atoms' orbitals, made orthogonal by Löwdin's method, and our own script averages over energy, so counts and shares are approximate.", "A shell's centre is the mean energy of the middle 80% of its filled states, over all its element's atoms, and its marks are the means around their 10% and 90% points. Its count includes its share of the bonds, so a formally empty shell has one too.", "What a shell has below the lowest energy that is counted, as in the 2s bands of N, O and F, is left out, so its count can be short.", "Energies are from the valence-band top, and states are counted down to −12 eV, or −17 for Sn 5s and Sb 5s. A shell may have gaps between its marks, so its centre is a mean and needn't be a level. Weight in a distant band can pull a mark far out, and the centre too.", "The U lowers the filled states of the shell that it acts on and raises the empty ones, so these figures depend on its size.", "The shares of the highest filled and the lowest empty state are means over any states that are degenerate with them. Those within 0.3 eV can differ, since a flatter band nearby can outweigh that state.", "The rest of the states lies in shells that aren't named, such as most elements' outer s, or in no orbital, as between the atoms. Most metals' empty p shells aren't projected on, so their neighbours' counts and shares take in part of that weight.", "These states are calculated without spin–orbit coupling, which would split Sb 5p and Sn 5p.", "The remaining notes are on the crystal's structure and ground state.", "In our tests on oxides, the gap in r²SCAN with a U missed measured ones by 0.5 eV on average, and was about as often too wide as too narrow.", "r²SCAN+U can choose the wrong magnetic order, or give one to a crystal that really has none."], "caution": "The crystal's structure or ground state is in some doubt; see the notes after the results.", "values": {"filled_shells": {"Sn 5s": {"electrons_per_atom": 0.7, "centre_eV": -8.33, "lower_mark_eV": -10.1, "upper_mark_eV": -5.2}, "Sn 5p": {"electrons_per_atom": 0.9, "centre_eV": -5.86, "lower_mark_eV": -8.0, "upper_mark_eV": -4.0}, "V 3d": {"electrons_per_atom": 3.1, "centre_eV": -2.19, "lower_mark_eV": -6.0, "upper_mark_eV": -0.1}, "Sb 5s": {"electrons_per_atom": 0.7, "centre_eV": -9.59, "lower_mark_eV": -10.4, "upper_mark_eV": -6.1}, "Sb 5p": {"electrons_per_atom": 1.0, "centre_eV": -6.29, "lower_mark_eV": -7.9, "upper_mark_eV": -4.5}, "O 2p": {"electrons_per_atom": 5.0, "centre_eV": -4.14, "lower_mark_eV": -7.3, "upper_mark_eV": -2.2}}, "shares_within_0.3_eV_of_the_valence_band_top_percent": {"V 3d": 74, "O 2p": 22, "Sb 5s": 1, "Sn 5s": 1, "Sn 5p": 1, "Sb 5p": 1, "the rest": 1}, "shares_within_0.3_eV_of_the_conduction_band_bottom_percent": {"Sn 5s": 24, "O 2p": 22, "Sb 5s": 18, "V 3d": 4, "Sn 5p": 1, "the rest": 31}, "shares_of_the_highest_filled_state_percent": {"V 3d": 73, "O 2p": 25, "Sn 5p": 1, "the rest": 1}, "shares_of_the_lowest_empty_state_percent": {"Sn 5s": 26, "O 2p": 19, "Sb 5s": 18, "V 3d": 2, "the rest": 35}}, "structure": {"cell": {"a": 5.124, "c": 8.873}, "sites": [["Sn", "2b", 0, 0, 0], ["V", "2c", "1/3", "2/3", 0.25], ["Sb", "2d", "2/3", "1/3", 0.25], ["O", "12i", 0.0036, 0.3424, 0.6301]], "relaxed_in": "r²SCAN+U (U = 1 eV on V)", "starting_structure": "a calculated one from the Alexandria database"}, "ground_state": {"method": "r²SCAN+U", "program": "our DFT code", "energy_above_hull_meV_per_atom": 81, "magnetic_order": "antiferromagnetic"}, "notes_on_the_results": {"notes": ["The remaining notes are on the crystal's structure and ground state.", "Another structure of this formula, one built by analogy with a form of CrSnSbO₆, in space group P4_2nm, lies 81 meV per atom below the crystal.", "The electrons with a U may settle in several states, and this is the lowest that a search found in this cell."]}, "run_times": {"this_property": ["Our DFT code, r²SCAN+U single point with density of states (36 atoms, 96 k-points, 539-point k-mesh for the density of states, spin-polarised): 7.4 min on 16 vCPUs (AMD EPYC)."]}}